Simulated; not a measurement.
{"formula": "BaAgNbSe4", "space_group": "P2_1/m", "property": "Bader charges", "method": {"name": "r²SCAN+rVV10, with Bader's analysis of the density", "program": "our DFT code", "known_error": "In our tests on over 100 crystals, our DFT code's and VASP's mean charges of an element differed by 0.01 e in the median, and by about 0.3 e at most, in perchlorates, where our DFT code's match a calculation with all the electrons."}, "notes": ["Sites are numbered by element in the order of the structure's list, and are given only where an element's atoms differ by 0.05 e or more.", "A Bader charge is not an oxidation state: in a salt it's usually smaller, and in an alloy it also counts how the atoms share the space.", "Our own script averages the atoms' charges, and gives any maximum of the density on a bond between two like atoms of a non-metal or metalloid to those atoms.", "The remaining notes are on the crystal's structure and ground state.", "r²SCAN+rVV10 puts Cu's and Ag's filled d levels too high, so such a compound's gap is typically 0.6 to 1.1 eV too narrow, and can close."], "structure": {"cell": {"a": 6.259, "b": 7.461, "c": 8.871, "beta": 104.79}, "sites": [["Ag", "2e", 0.1966, 0.25, 0.3533], ["Ba", "2e", 0.262, 0.25, 0.9206], ["Nb", "2e", 0.6958, 0.25, 0.3109], ["Se", "2e", 0.8526, 0.25, 0.0857], ["Se", "2e", 0.9611, 0.25, 0.5576], ["Se", "4f", 0.4562, -0.0065, 0.2737]], "relaxed_in": "r²SCAN+rVV10", "starting_structure": "a calculated one from the Alexandria database"}, "values": {"mean_charges_e": {"Ag": 0.31, "Ba": 1.5, "Nb": 1.68, "Se": -0.87}, "charges_of_unlike_sites_e": {"Se1": -1.0, "Se2": -0.78, "Se3": -0.85}, "mean_basin_volumes_Å3": {"Ag": 21.8, "Ba": 28.3, "Nb": 15.0, "Se": 33.8}}, "ground_state": {"method": "r²SCAN+rVV10", "program": "our DFT code", "energy_above_hull_meV_per_atom": 70, "magnetic_order": "none"}, "run_times": {"this_property": ["Our DFT code, r²SCAN+rVV10 single point with Bader charges (14 atoms, 90 k-points): 18 s on 16 vCPUs (AMD EPYC)."]}}